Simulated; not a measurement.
{"material": "amorphous Zn₆₅In₁₄Ge₁₃Si₈ oxide", "family": "amorphous oxide semiconductors", "design": {"base": "Zn", "second": "Ge", "second_percent": 13, "third": "Si", "third_percent": 8, "fourth": "In", "fourth_percent": 14}, "nominal_atomic_percent": {"Ge": 5.7, "In": 6.14, "O": 56.14, "Si": 3.51, "Zn": 28.51}, "method": "One cell of this glass, which learned potentials quenched from the melt and DFT then relaxed. One cell's values scatter about the glass's. Springs kept the hot anions from pairing. So fast a quench leaves more disorder than a real glass has, and the composition may really crystallise or unmix. VASP then calculated the cells in r²SCAN+rVV10 at one k-point, without spin. A cell counts as relaxed if no force is over 0.15 eV/Å. A learned potential proposes how the ions follow a strain or a field, and directions in which it slides are pinned. That can leave one cell's modulus a fifth too high. The moduli are Voigt's averages, an upper bound. Neighbours are counted within 1.32 times the cation's usual distance to its three nearest anions, and their means are over the cations. The mean bond length averages each kind of bond's median. The formation energy is from the elements' crystals and molecules, whose runs had their own cutoff and k-meshes, with no correction. The electrons' responses are plain r²SCAN's. ε∞ is from our DFT code, by perturbation theory on a 3×3×3 mesh, with the cells as VASP had relaxed them. The ions' part of κ is VASP's, with Born charges from a finite field at one k-point. The spectrum is VASP's, of independent electrons on a 3×3×3 mesh, with the empty bands raised by HSE06's shift. Tauc's line is fitted where α is 30,000 to 200,000 per cm, and no gap is given where it ends well below the cells' lowest transitions. The index is at 633 nm, from our DFT code's ε∞, with that spectrum's dispersion.", "check_against_measurements": {"summary": "Against measurements on dense films and bulk glasses of oxides and oxynitrides, this method's mean error, and its root-mean-square error in a change, were: density 1% low and 5% (45 cases); Young's modulus 18% low and 21% (29 cases); index 1% high and 3% (34 cases); dielectric constant κ 3% low and 37% (76 cases); Tauc gap 13% low and 23% (31 cases, and 1 with no value). Over amorphous materials of all sorts, they were 1% high and 2% for 50 bond lengths, and 1% high and 13% for 53 coordination numbers. No formation energy or thermal conductivity was compared. Those cases had ε∞ from VASP's finite field at one k-point, so the index and κ with our DFT code's ε∞ haven't been compared with measurements.", "properties": {"density": {"bar": "met", "least_change_taken_as_resolved": "12%"}, "Young's modulus": {"bar": "missed, with an error in a change of 21% (23% among films), against a bar of 11% and 64% for predicting no change", "least_change_taken_as_resolved": "26%"}, "refractive index": {"bar": "missed, with an error in a change of 4.1% among films, against a bar of 3.5% and 19% for predicting no change", "least_change_taken_as_resolved": "7%"}, "dielectric constant κ": {"bar": "missed, with an error in a change of 37% (45% among films), against a bar of 15% and 90% for predicting no change", "least_change_taken_as_resolved": "57%"}, "mean bond length": {"bar": "missed, with an error in a change of 2.7% among films, against a bar of 2% and 22% for predicting no change", "least_change_taken_as_resolved": "4%"}, "mean coordination number": {"bar": "missed, with an error in a change of 13% (15% among films), against a bar of 10% and 69% for predicting no change", "least_change_taken_as_resolved": "17%"}}}, "atoms_in_the_cell": {"Ge": 5, "In": 6, "O": 55, "Si": 4, "Zn": 28}, "density_g_per_cm3": 5.403, "youngs_modulus_gpa": 95.767, "mean_coordination": 4.512, "mean_bond_length_angstrom": 1.968, "formation_energy_ev_per_atom": -1.804, "static_dielectric_constant": 14.47, "refractive_index": 1.998, "bulk_modulus_gpa": 101.374, "shear_modulus_gpa": 35.666, "electronic_dielectric_constant": 3.831, "hse06_gap_between_levels_at_gamma_ev": 2.932, "failures": [], "structure_from_the_learned_potential": {"cubic_cell_side_angstrom": 10.649, "positions_angstrom": {"Ge": [[1.059, 1.255, 7.268], [2.725, 6.032, 0.854], [8.398, 10.363, 4.31], [3.126, 1.818, 4.872], [8.069, 4.689, 5.122]], "In": [[9.947, 6.056, 0.104], [4.986, 7.085, 8.417], [0.836, 0.609, 2.562], [3.778, 1.577, 1.912], [6.557, 3.962, 7.989], [8.501, 1.081, 7.627]], "O": [[3.664, 7.437, 1.416], [7.532, 6.246, 4.535], [5.183, 5.097, 2.265], [10.201, 3.906, 0.34], [3.773, 3.047, 6.231], [6.857, 3.518, 4.597], [3.507, 6.08, 9.66], [5.778, 2.117, 1.555], [4.293, 2.112, 9.435], [6.742, 7.494, 7.185], [4.845, 8.089, 4.128], [8.024, 6.033, 9.724], [7.858, 10.205, 0.603], [1.137, 8.251, 8.252], [8.769, 8.961, 3.237], [10.161, 2.396, 7.104], [8.083, 4.721, 6.904], [0.03, 10.456, 7.122], [8.095, 9.723, 8.158], [2.749, 4.228, 0.607], [6.396, 2.013, 7.303], [1.945, 1.448, 0.922], [5.721, 8.352, 9.825], [10.052, 6.433, 2.315], [9.983, 0.559, 3.937], [9.497, 8.156, 10.429], [4.586, 0.815, 5.284], [9.122, 1.63, 1.289], [2.186, 4.899, 7.329], [3.63, 5.539, 5.174], [10.635, 5.487, 8.741], [1.421, 2.29, 8.794], [10.08, 0.29, 9.87], [3.498, 2.926, 3.528], [1.471, 1.904, 5.585], [7.839, 1.697, 9.609], [1.295, 6.82, 0.148], [8.311, 1.115, 5.571], [4.697, 10.255, 1.86], [2.741, 0.491, 7.521], [9.355, 7.749, 6.997], [7.637, 9.194, 5.545], [2.69, 0.507, 3.586], [0.727, 9.268, 1.836], [7.03, 7.094, 1.529], [8.115, 4.07, 1.876], [9.743, 4.304, 4.786], [3.797, 7.994, 7.016], [6.009, 4.162, 9.966], [10.628, 3.013, 2.739], [2.922, 9.697, 9.965], [2.013, 5.792, 2.647], [4.862, 5.079, 7.468], [1.409, 8.003, 4.83], [6.835, 0.317, 3.679]], "Si": [[7.956, 8.586, 7.021], [9.452, 3.196, 1.608], [3.558, 4.646, 6.52], [8.753, 0.766, 10.602]], "Zn": [[1.747, 6.429, 8.603], [0.509, 3.9, 7.873], [9.424, 9.093, 1.461], [4.616, 10.01, 3.881], [0.289, 4.903, 3.237], [6.341, 3.626, 2.72], [6.263, 7.56, 5.264], [5.296, 7.045, 2.454], [10.022, 2.289, 4.977], [2.802, 9.261, 7.996], [0.926, 7.626, 3.023], [8.333, 7.052, 2.975], [8.972, 6.104, 7.987], [6.418, 1.697, 5.235], [3.204, 7.483, 5.235], [4.021, 4.128, 9.764], [0.471, 8.56, 6.363], [1.256, 3.082, 0.046], [4.448, 1.574, 7.479], [4.415, 8.979, 0.405], [10.141, 9.251, 8.863], [3.608, 4.843, 3.363], [1.498, 8.76, 0.141], [2.696, 0.957, 9.688], [6.546, 0.246, 1.808], [6.911, 5.327, 0.619], [6.066, 2.196, 10.287], [7.497, 8.001, 10.371]]}}, "structure_relaxed_by_dft": {"cubic_cell_side_angstrom": 10.599, "positions_angstrom": {"Ge": [[1.052, 1.273, 7.223], [2.707, 5.975, 0.85], [8.332, 10.324, 4.282], [3.142, 1.813, 4.875], [8.01, 4.672, 5.044]], "In": [[9.836, 5.949, 0.046], [4.968, 7.033, 8.396], [0.841, 0.567, 2.583], [3.754, 1.562, 1.892], [6.751, 4.134, 8.194], [8.406, 1.152, 7.573]], "O": [[3.578, 7.432, 1.424], [7.459, 6.234, 4.471], [5.136, 5.118, 2.213], [10.095, 3.818, 0.315], [3.796, 3.043, 6.214], [6.787, 3.516, 4.53], [3.502, 6.04, 9.651], [5.748, 2.076, 1.536], [4.256, 2.039, 9.428], [6.727, 7.464, 7.18], [4.829, 8.061, 4.109], [7.909, 5.719, 9.484], [7.795, 10.101, 0.573], [1.141, 8.22, 8.191], [8.683, 8.933, 3.176], [10.104, 2.412, 7.063], [8.091, 4.728, 6.802], [0.011, 10.428, 7.111], [8.049, 9.726, 8.132], [2.709, 4.166, 0.612], [6.429, 2.172, 7.368], [1.916, 1.404, 0.935], [5.652, 8.393, 9.733], [9.976, 6.393, 2.248], [9.964, 0.508, 3.977], [9.344, 8.009, 10.312], [4.602, 0.814, 5.328], [8.999, 1.577, 1.362], [2.235, 4.902, 7.293], [3.747, 5.541, 5.178], [0.008, 5.467, 8.677], [1.404, 2.294, 8.758], [10.115, 0.178, 9.997], [3.564, 2.907, 3.521], [1.471, 1.956, 5.556], [7.882, 1.68, 9.595], [1.248, 6.742, 0.15], [8.237, 1.151, 5.523], [4.664, 10.196, 1.863], [2.729, 0.509, 7.455], [9.322, 7.785, 6.923], [7.556, 9.181, 5.516], [2.693, 0.509, 3.604], [0.744, 9.186, 1.837], [6.97, 7.102, 1.452], [8.067, 4.068, 1.899], [9.697, 4.302, 4.714], [3.817, 7.957, 6.974], [5.897, 4.085, 10.062], [10.584, 2.959, 2.716], [2.903, 9.635, 9.896], [1.995, 5.739, 2.658], [4.914, 5.033, 7.513], [1.4, 7.96, 4.798], [6.757, 0.317, 3.659]], "Si": [[7.904, 8.592, 6.988], [9.369, 3.148, 1.622], [3.636, 4.641, 6.521], [8.742, 0.716, 10.597]], "Zn": [[1.758, 6.417, 8.57], [0.549, 3.904, 7.778], [9.432, 8.966, 1.417], [4.713, 9.991, 3.897], [0.276, 4.869, 3.197], [6.259, 3.601, 2.664], [6.189, 7.479, 5.283], [5.245, 7.064, 2.435], [9.975, 2.294, 4.936], [2.805, 9.235, 7.923], [0.943, 7.548, 2.994], [8.268, 7.023, 2.928], [9.01, 6.114, 7.833], [6.365, 1.764, 5.269], [3.191, 7.462, 5.201], [3.97, 4.056, 9.703], [0.477, 8.592, 6.299], [1.219, 3.035, 0.06], [4.487, 1.616, 7.482], [4.375, 8.955, 0.417], [10.111, 9.193, 8.821], [3.608, 4.825, 3.382], [1.549, 8.669, 0.168], [2.636, 0.927, 9.64], [6.519, 0.231, 1.79], [6.803, 5.334, 0.625], [6.052, 2.12, 10.213], [7.398, 8.145, 10.333]]}}, "run_times": ["r²SCAN response to a field in our DFT code, 4 runs (98 atoms): 25 to 29 s each on one H100."]}